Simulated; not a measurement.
{"formula": "Tl2PbThSe4", "space_group": "P2/m", "property": "relaxed structure and formation energy", "method": {"name": "r²SCAN+rVV10", "program": "our DFT code"}, "notes": ["A learned potential took the relaxation's first steps, and DFT finished it. No distortion of lower symmetry was looked for, except any that an order of spins or orbitals brings, so the crystal may be unstable against one.", "The values with spin–orbit coupling rest on a further run, with no atom moved. All the others leave it out. In our tests on ThN and ThTe, the coupling raised the formation energy by 0.01 eV per atom in our DFT code, but by 0.06 and 0.03 in VASP.", "The hull is built from a list of measured and predicted phases of these elements, in the same method. Most of those were relaxed by a learned potential and then loosely by DFT, which in a few left the potential's cell as it was.", "In our tests the cohesive energies of Th to Cm missed by up to 1 eV per atom.", "Without spin–orbit coupling, which lowers free atoms of Tl, Pb, Bi and Po, the cohesive energy is too high.", "A label such as Tl1 counts that element's sites, in the structure's order.", "The formation energy is relative to hcp Tl, fcc Pb, fcc Th and trigonal Se.", "Our list of phases has no other structure of this formula, so none was compared.", "Thorium has no stable isotope, so this crystal is radioactive.", "Without spin–orbit coupling, the gap in r²SCAN+rVV10 of a compound of Pb, Bi or Po can be far wider than the real one, as it is in PbTe and Bi₂Te₃.", "With spin–orbit coupling a gap in r²SCAN+rVV10 is usually too narrow, so it needn't be nearer the real one than the gap without."], "values": {"formation_energy_eV_per_atom": -1.109, "energy_above_hull_meV_per_atom": 7, "cohesive_energy_eV_per_atom": 4.23, "band_gap_eV": 1.33, "gap_is_direct": false, "least_direct_gap_eV": 1.64, "density_g_per_cm3": 7.81, "volume_Å3_per_atom": 30.93, "magnetic_order": "none", "formation_energy_with_spin_orbit_eV_per_atom": -1.044, "band_gap_with_spin_orbit_eV": 0.95, "least_direct_gap_with_spin_orbit_eV": 1.32, "dimensions_of_bonding": 3, "is_polar": false, "nearest_neighbours_Å": {"Th–Se": 2.88, "Pb–Se": 3.06, "Tl–Se": 3.23}, "neighbours": {"Tl1": "6 Se (4 at 3.36 and 2 at 3.39 Å) [TlSe₆ octahedron, angles 80 to 100°]", "Tl2": "6 Se (2 at 3.23 and 4 at 3.25 Å) [TlSe₆ octahedron, angles 79 to 101°]", "Pb": "6 Se at 3.06 Å [PbSe₆ octahedron, angles 84 to 96°]", "Th": "6 Se (2 at 2.88 and 4 at 2.95 Å) [ThSe₆ octahedron, angles 85 to 95°]", "Se1": "1 Th at 2.88 Å, 2 Pb at 3.06 Å and 3 Tl (2 at 3.25 and 1 at 3.39 Å)", "Se2": "2 Th at 2.95 Å, 1 Pb at 3.06 Å and 3 Tl (1 at 3.23 and 2 at 3.36 Å)"}, "lowest_mixture_of_other_formulas": [{"formula": "Tl2ThSe3", "space_group": "C2/m", "share_of_atoms": 0.75, "formation_energy_eV_per_atom": -1.264, "structure_is_from": "Alexandria"}, {"formula": "PbSe", "space_group": "Fm-3m", "share_of_atoms": 0.25, "formation_energy_eV_per_atom": -0.669, "structure_is_from": "the Materials Project"}], "energy_above_that_mixture_meV_per_atom": 7}, "structure": {"cell": {"a": 7.525, "b": 4.34, "c": 7.965, "beta": 107.95}, "sites": [["Tl", "1a", 0, 0, 0], ["Tl", "1e", 0.5, 0.5, 0], ["Pb", "1f", 0, 0.5, 0.5], ["Th", "1g", 0.5, 0, 0.5], ["Se", "2m", 0.2565, 0, 0.7173], ["Se", "2n", 0.2753, 0.5, 0.2865]], "relaxed_in": "r²SCAN+rVV10", "before_relaxation": {"source": "a calculated one from the Alexandria database", "space_group": "P2/m", "cell": {"a": 7.614, "b": 4.387, "c": 8.061, "beta": 107.91}, "sites": [["Tl", "1a", 0, 0, 0], ["Tl", "1e", 0.5, 0.5, 0], ["Pb", "1f", 0, 0.5, 0.5], ["Th", "1g", 0.5, 0, 0.5], ["Se", "2m", 0.2577, 0, 0.7149], ["Se", "2n", 0.2781, 0.5, 0.2896]]}}, "notes_on_the_results": {"notes": ["Through its 6 Se, Tl1 shares edges with 6 Tl, 4 Pb and 2 Th, and corners with 6 Th. Through its 6 Se, Tl2 shares edges with 6 Tl, 2 Pb and 4 Th, and corners with 6 Pb. Through its 6 Se, Pb shares edges with 6 Tl, 2 Pb and 4 Th, and corners with 6 Tl. Through its 6 Se, Th shares edges with 6 Tl, 4 Pb and 2 Th, and corners with 6 Tl.", "No moments survive from a start with parallel spins.", "The band gap is indirect, from the zone-boundary point k = (0.5, 0, −0.5) to the zone-boundary point k = (0.5, 0.5, −0.5). The least direct gap lies at the zone-boundary point k = (0.5, 0, −0.5). Here k is in the reciprocal axes of the conventional cell."], "on_the_method": {"known_error": "On compounds with a large volume per atom in our tests, it missed measured formation enthalpies by 0.06 eV per atom and volumes by 1.7% on average. Its competing phases and elements may have used any of our builds. Put on one zero, their energies agreed within 0.13 meV per atom in nine of ten, but about one magnetic run in fifty ended in another state."}}, "run_times": {"relaxation_and_ground_state": ["The learned potential PET-MAD, first guess at the structure, which DFT may not use (8 atoms): 13 s on 4 vCPUs (AMD EPYC).", "Our DFT code, r²SCAN+rVV10 single point, 2 runs (8 atoms): 15 s (32 k-points) and 16 s (36 k-points, spin-polarised) on 4 vCPUs (Intel Xeon).", "Our DFT code, r²SCAN+rVV10 relaxation (8 atoms, 36 k-points, 6 steps): 22 s on 4 vCPUs (Intel Xeon).", "Our DFT code, r²SCAN+rVV10 relaxation (8 atoms, 168 k-points, 5 steps): 18 s on 16 vCPUs (Intel Xeon).", "Our DFT code, r²SCAN+rVV10 single point with band energies (8 atoms, 36 k-points, bands at 109 k-points): 8 s on 16 vCPUs (AMD EPYC).", "Our DFT code, r²SCAN+rVV10 single point with band energies, 2 runs (8 atoms, 36 k-points): 13 s (bands at 20 k-points) and 19 s (bands at 36 k-points) on 4 vCPUs (Intel Xeon).", "Our DFT code, r²SCAN+rVV10+SOC single point with band energies, 2 runs (8 atoms, 32 k-points): 9 s (bands at 11 k-points) and 23 s (with a search for the band edges over many further k-points) on 16 vCPUs.", "Together these used 22 vCPU-minutes."]}}